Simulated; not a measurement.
{"formula": "MgCoBO4", "space_group": "Pnma", "property": "point defect", "of": {"defect": "Co vacancy"}, "method": {"name": "r²SCAN supercell at one k-point, searched from several starting structures in PBEsol, corrected for its size, and set against HSE06's band edges", "program": "VASP 6.6.1, with our DFT code for the band edges and the permittivity, our DFT code for the search for higher spins, and pydefect 0.10.1 for the correction"}, "notes": ["Charges from +1 to −3 were calculated, in a supercell of 112 atoms whose images lie 10.3 Å apart. There, at one mean-value k-point, away from Γ, VASP relaxed 33 defect structures with PBEsol, and then, with r²SCAN, the best at each charge that the defect held. A relaxation stops, often at its first step in the second functional, once it is predicted to gain under 4 meV more in the first or 8 meV in the second, and that gain is counted. One that runs out of steps may have up to 50 meV left. The size correction (after Kumagai and Oba) uses a static permittivity of 6.6 to 9.0 by axis.", "The remaining notes are on the crystal's structure and ground state.", "The gap in r²SCAN is typically 20 to 30% too narrow, by our tests."], "caution": "Some of these results are doubtful; see the notes after them.", "values": {"host_band_gap_eV": 4.4, "stable_charges": null, "transition_levels": [{"charges": "+1/-1", "above_valence_band_eV": null, "below_conduction_band_eV": null}, {"charges": "-1/-2", "above_valence_band_eV": null, "below_conduction_band_eV": null}, {"charges": "-2/-3", "above_valence_band_eV": null, "below_conduction_band_eV": null}], "formation_energy_with_fermi_level_at_valence_band_top_eV": {"+1": null, "-1": null, "-2": null, "-3": 12.32}, "formation_energy_with_fermi_level_in_mid_gap_eV": null, "growth_for_these_energies": {"favours_the_defect": "most", "chemical_potentials_from_elements_at_0_K_eV": {"Co": -1.78}, "in_equilibrium_with": ["O₂ gas at 1000 K and 1 bar", "solid Mg₂B₂O₅ from the Materials Project"]}, "opposite_growth": {"chemical_potentials_from_elements_at_0_K_eV": {"Co": -1.21}, "in_equilibrium_with": ["solid Mg₂B₂O₅ from the Materials Project", "solid Co₃O₄ from the Materials Project"], "adds_to_formation_energy_eV": 0.57}, "unpaired_electrons": {"+1": 2, "-1": 2, "-2": 1, "-3": 0}}, "structure": {"cell": {"a": 9.837, "b": 5.682, "c": 4.319}, "sites": [["Mg", "4c", 0.2264, 0.25, 0.4898], ["Co", "4a", 0, 0, 0], ["B", "4c", 0.414, 0.25, 0.9151], ["O", "4c", 0.0532, 0.25, 0.7426], ["O", "4c", 0.4173, 0.25, 0.2526], ["O", "8d", 0.1501, 0.5398, 0.2782]], "relaxed_in": "r²SCAN", "starting_structure": "a guess, made by putting other elements into another crystal's structure, and relaxing or resizing it with learned potentials"}, "ground_state": {"method": "r²SCAN", "program": "our DFT code", "energy_above_hull_meV_per_atom": 0, "magnetic_order": "none"}, "notes_on_the_results": {"notes": ["Aligned by the mean electrostatic potential, HSE06's valence-band top lies 1.58 eV below r²SCAN's, and its conduction-band bottom 0.76 eV above r²SCAN's, whose gap is 2.07 eV with the supercell's settings. Unless it is said below, a deep level stays put while those edges move, so its depth changes by that edge's shift.", "At a charge of −3, its 6 nearest O (at first 1.88 to 1.95 Å away) move by up to 0.3 Å outwards. At a charge of −2, with one unpaired electron and 55% of the atoms' spin on two Co, its 6 nearest O (at first 1.88 to 1.95 Å away) move by up to 0.3 Å outwards. At a charge of −1, with two unpaired electrons and 53% of the atoms' spin on two Co, its 6 nearest O (at first 1.88 to 1.95 Å away) move about 0.15 Å outwards. At a charge of +1, with two unpaired electrons and 67% of the atoms' spin on two Co and two O, one O atom nearby moves 1.0 Å, and then has 1 O at 1.36 Å, while one other O atom moves 0.8 Å.", "Where a closed shell's last filled and first empty orbitals lay close in energy and were at least partly localised, our DFT code relaxed it in r²SCAN both without spin and as a triplet. For the charge of +1, where they lay 0.12 eV apart, the triplet was then relaxed in VASP too, and there it lies 0.27 eV lower than the closed shell, and so takes its place. For the charge of −1, where they lay 0.04 eV apart, the triplet was then relaxed in VASP too, and there it lies 0.55 eV lower than the closed shell, and so takes its place. No state with opposed spins and no net moment was sought.", "The following capture's numbers are only for information, and aren't settled, since the energy of one of its two charges isn't. At a charge of +1 the defect can capture an electron from the conduction-band bottom, which frees 2.80 eV. The atoms then move, and give 0.38 eV to phonons, so the emission peaks at 2.42 eV. Of that relaxation, 0.19 eV is the correction for the cell's size, mostly for the ions' polarisation beyond it. The motion and its forces are only those within the cell. By the forces that set off that motion, the phonons' mean energy is 90 meV, and so the Huang–Rhys factor is 4.2. That makes the band 0.44 eV wide at half its height in the cold, and 0.45 eV at 300 K. The two states' parabolas cross 3.8 eV up, which is the classical barrier to capture without light. Any error in HSE06's gap passes into these energies. This capture is at the level (+1/0), 1.60 eV above the valence-band top and 2.80 eV below the conduction-band bottom. That isn't among the levels above, since the state at a charge of 0 seems to miss being stable by 0.28 eV (which isn't settled) where it comes nearest. In that state, with one unpaired electron and 89% of the atoms' spin on two O and one Co, one O atom nearby moves 1.0 Å, and then has 1 O at 1.36 Å, while one other O atom moves 0.8 Å. Stiff modes rule the phonons' mean energy, so the Huang–Rhys factor is a lower bound. In our tests in GaN, this method's emission peaks were 0.15 to 0.9 eV too low.", "At a charge of +1, 0 and −1 at least one starting structure didn't settle, or rearranged the whole cell, and is left out. At a charge of −1 or above, the vacancy's holes can bond the anions around it in many ways. So further starting structures brought those anions together, or moved one towards the empty site. The most promising new structures, if any, were also relaxed in r²SCAN, and count where it finds them clearly lower. A still lower one isn't ruled out. Not every starting structure settled in the search for a distortion that traps a hole at a charge of −3, so a lower state at a charge of −2 may have been missed.", "This method gives each carrier all of its band edge's move from r²SCAN to HSE06, or none of it, though a carrier may really take a part. Carriers that several atoms near the defect share are given none, which may leave the calculated state too low at a charge of +1, 0, −1 and −2. So the energy at a charge of +1, 0, −1 or −2 turns on that, and isn't settled. That leaves the list of stable charges, the formation energy in mid-gap and the levels (+1/−1), (−1/−2) and (−2/−3) unsettled.", "These numbers aren't settled, and are only for information. The charges that came out stable are +1, −1, −2 and −3. With the Fermi level at the valence-band top, the formation energy came out at 3.10 eV at a charge of +1, 4.69 eV at 0, 5.73 eV at −1 and 8.68 eV at −2. Counted from the valence-band top, the runs put the level (+1/−1) at 1.32 eV, the level (−1/−2) at 2.94 eV and the level (−2/−3) at 3.64 eV. In mid-gap the formation energy came out at 3.53 eV.", "O₂ is taken as no richer than at 1000 K and 1 bar, and all else is at 0 K. With the Fermi level less than 0.30 eV below the conduction-band bottom its energy is below zero, so it would form until it had pushed the Fermi level back.", "The size correction reaches 2.8 eV, so the energy at a charge of −3 is less sure. Each charge's spin was chosen at a k-point that splits degenerate levels, and in PBEsol unless another came close there or a triplet was run as above, so a higher one may be the true one. Only the nearest neighbours are listed, so longer bonds may be left out. The host's Co may turn high-spin beside a defect, which wasn't sought, so lower states may have been missed. HSE06 may make the gap of a non-magnetic compound of Co far too wide, as it does pyrite's by over 1 eV, so levels may lie nearer one edge or both than is given. The edges' error also passes into the formation energies of charged states, and of those with a shallow or localised carrier."], "on_the_method": {"known_error": "This sort of defect wasn't checked systematically, but donors' levels deeper than 0.1 eV were 0.4 eV from measured ones on average, and anion vacancies' 0.6 eV; formation energies were 0.5 eV off for Schottky and Frenkel pairs, nearly all in halides, and a like calculation of neutral oxygen vacancies was 0.8 eV off."}}, "run_times": {"this_property": ["Our DFT code, r²SCAN single point (28 atoms, 40 k-points): 10 s on 4 vCPUs (Intel Xeon).", "Our DFT code, HSE06 single point with band energies (28 atoms, 48 k-points, bands at 2 k-points): 2.0 min on 16 vCPUs (Intel Xeon).", "Our DFT code, r²SCAN single point with band energies (28 atoms, 105 k-points, bands at 4 k-points): 15 s on 4 vCPUs (Intel Xeon).", "Our DFT code, r²SCAN DFPT Γ-point phonons, permittivity and Born charges with their ground state (28 atoms, 60 k-points, further k-points of its own for the field's response): 1.7 min on 16 vCPUs (Intel Xeon).", "pydefect, finite-size charge corrections, 43 runs: 2 to 6 s each on 4 vCPUs, summing to 2.1 min.", "Our DFT code, r²SCAN relaxation of a supercell's atoms, to compare its spins, 4 runs (111 atoms, 1 k-point): from 1.9 min (3 steps) to 14 min (spin-polarised, 4 steps) on 4 vCPUs (Intel Xeon), summing to 28 min.", "Its runs, timed or not, include those on the perfect crystal, and any on an element, but not those behind its hull of competing phases."]}}